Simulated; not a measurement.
{"formula": "BaRh2As2", "space_group": "I4/mmm", "property": "surface energy and work function", "of": {"face": "(0 0 1)", "termination": "half a plane of Ba, with As at 1.89 Å beneath it as cut"}, "method": {"name": "r²SCAN on a slab", "program": "dft", "known_error": "In our r²SCAN tests, work functions were 0.2 eV too low on average and up to 0.7 (37 faces of 16 crystals), and five elements' mean surface energies within 21% of measurement; compounds' are untested."}, "notes": ["Those differ slightly, which adds to the error of any difference between the runs, and can by itself fail a check.", "The surface stress is rough: in our test on one face of a metal, it went from 0.8 to 1.9 N/m with the mesh and the thickness.", "The cut leaves half of one plane on each side, and a face that ends in a whole plane can have very different values.", "The cut breaks 24.4 Ba–As (3.43 Å) bonds per nm², for the two new faces together.", "The slab is bare and stoichiometric. A learned potential (PET-OMat) chose its cut and starting positions, from which r²SCAN relaxed it. A reconstruction may have been missed, and no other thickness was tried."], "values": {"surface_energy_J_per_m2": 0.62, "work_function_eV": 1.46, "tensile_surface_stress_averaged_over_directions_N_per_m": 0.7, "outer_atoms_move_out_from_slab_middle_A": {"Ba": -0.44}}, "structure": {"cell": {"a": 4.052, "c": 13.034}, "sites": [["Ba", "2a", 0, 0, 0], ["Rh", "4d", 0, 0.5, 0.25], ["As", "4e", 0, 0, 0.355]], "relaxed_in": "r²SCAN", "starting_structure": "a calculated one from the Materials Project", "slab": {"atoms": 20, "thickness_A": 13.0, "surface_cell": {"a": 5.73, "b": 5.73, "gamma": 90.0}}}, "ground_state": {"method": "r²SCAN", "program": "dft", "energy_above_hull_meV_per_atom": 0, "magnetic_order": "none"}, "run_times": {"this_property": ["The learned potential PET-OMat, first guess at the structure, which DFT may not use (5 atoms): 9 s on 4 vCPUs (AMD EPYC).", "The learned potential PET-OMat, screening and relaxations of candidate slabs, 3 runs (at most 112 atoms): from 37 s (1 face) to 1.7 min (12 faces) on 16 vCPUs (Intel Xeon), summing to 3.0 min.", "r²SCAN relaxation in a fixed cell, 4 runs (cell with vacuum): from 22 s (20 atoms, 49 k-points, 6 steps) to 89 s (40 atoms, 30 k-points, 7 steps) on 16 vCPUs (AMD EPYC), summing to 3.3 min.", "r²SCAN single point (20 atoms, 100 k-points, cell with vacuum): 28 s on 16 vCPUs (AMD EPYC).", "r²SCAN single point, 5 runs: from 18 s (10 atoms, 10×10×10 k-mesh) to 94 s (25 atoms, 84 k-points, cell with vacuum) on 16 vCPUs (AMD EPYC), summing to 4.8 min.", "r²SCAN single point, 2 runs (5 atoms): 90 s (1,848 k-points) and 92 s (1,904 k-points) on 4 vCPUs (AMD EPYC).", "Together these used 3.3 vCPU-hours.", "These runs were for 4 cuts of its faces together."]}}